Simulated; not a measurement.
{"formula": "C5H4MgN2O5", "space_group": "P2_1", "property": "relaxed structure and formation energy", "method": {"name": "r²SCAN+rVV10", "program": "dft", "known_error": "On molecular and organic crystals with hydrogen in our tests, none with a Hubbard U, it put 14 formation energies 0.1 eV per atom below their measured enthalpies, and made volumes 5% too small, on average. Its competing phases and elements may have used one too. Put on one zero, their energies agreed within 0.13 meV per atom in nine of ten, but about one magnetic run in fifty ended in another state."}, "notes": ["The hull is built from a list of measured and predicted phases of these elements, in the same method. Most of those were relaxed by a learned potential and then loosely by DFT, which in a few left the potential's cell as it was.", "The formation energy leaves out zero-point energy, which matters with so much hydrogen, and in our tests those of compounds rich in N–H bonds lay 0.06 to 0.19 eV per atom below their measured enthalpies.", "An organic compound can lie far above the hull and still keep, since its bonds change only over high barriers.", "The groups are judged by their atoms' distances, and leave out bonds to metals.", "A label such as C1 counts that element's sites, in the structure's order.", "The formation energy is relative to hcp Mg, graphite, O₂ molecules, N₂ molecules and H₂ molecules.", "Our list of phases has no other structure of this formula, so none was compared.", "The gap in r²SCAN+rVV10 is typically 20 to 30% too narrow, by our tests."], "values": {"formation_energy_eV_per_atom": -0.946, "energy_above_hull_meV_per_atom": 123, "cohesive_energy_eV_per_atom": 5.27, "band_gap_eV": 3.74, "gap_is_direct": false, "least_direct_gap_eV": 3.8, "density_g_per_cm3": 1.97, "volume_Å3_per_atom": 9.75, "magnetic_order": "none", "covalent_groups_of_non_metals_per_formula_unit": {"C5H2N2O4": 1, "H2O": 1}, "dimensions_of_bonding": 2, "is_polar": true, "nearest_neighbours_Å": {"O–H": 0.97, "N–H": 1.03, "C–H": 1.08, "C–O": 1.25, "C–N": 1.32, "Mg–O": 2.03}, "neighbours": {"Mg": "5 O (2 at 2.03, 1 at 2.07 and 2 at 2.09 Å) and 1 N at 2.18 Å [MgO₅N octahedron, angles 77 to 100°]", "C1 and C2": "2 O at 1.25 to 1.28 Å (123 to 124° apart) and 1 C at 1.47 to 1.48 Å", "C3 and C4": "1 N at 1.37 Å and 2 C at 1.38 to 1.48 Å", "C5": "1 H at 1.08 Å and 2 N at 1.32 and 1.34 Å (N–C–N 111°)", "O1, O2, O3 and O4": "1 C at 1.25 to 1.28 Å and 1 Mg at 2.03 to 2.09 Å", "O5": "2 H at 0.97 and 0.98 Å (106° apart) and 1 Mg at 2.03 Å", "N1": "2 C at 1.32 and 1.37 Å (106° apart) and 1 Mg at 2.18 Å", "N2": "1 H at 1.03 Å and 2 C at 1.34 and 1.37 Å (C–N–C 108°)", "H1": "1 C at 1.08 Å", "H2": "1 O at 0.98 Å, facing 1 O at 1.70 Å (O–H···O 173°)", "H3": "1 O at 0.97 Å, facing 1 O at 1.80 Å (O–H···O 173°)", "H4": "1 N at 1.03 Å, facing 1 O at 1.91 Å (N–H···O 177°)"}, "lowest_mixture_of_other_formulas": [{"formula": "MgCO3", "space_group": "R-3c", "share_of_atoms": 0.294, "formation_energy_eV_per_atom": -2.26, "structure_is_from": "the Materials Project"}, {"formula": "NH4HCO3", "space_group": "Pccn", "share_of_atoms": 0.294, "formation_energy_eV_per_atom": -0.965, "structure_is_from": "the Materials Project"}, {"formula": "C", "share_of_atoms": 0.191}, {"formula": "NH4CH2O2N", "space_group": "Ibam", "share_of_atoms": 0.162, "formation_energy_eV_per_atom": -0.731, "structure_is_from": "the Materials Project"}, {"formula": "N2", "space_group": "P4_2/mnm", "share_of_atoms": 0.059, "formation_energy_eV_per_atom": -0.047, "structure_is_from": "the Materials Project"}], "energy_above_that_mixture_meV_per_atom": 123}, "measured": ["Measured at an unlisted temperature: a = 7.035 Å, b = 7.480 Å, c = 7.359 Å and β = 117.96° (Gurunatha et al., Inorganic Chemistry, 2008; COD 4305787). The relaxed volume is 3.1% smaller. In the measured cell, the relaxed fractional coordinates put every atom but H within 0.10 Å of its measured place, and every H within 0.27 Å. A measured place of H is often rough, above all where it was found with X-rays, which hardly see H and put it too near the atom that it is bonded to.", "Measured: volume 10.06 Å³/atom (293 K, diffraction)."], "structure": {"cell": {"a": 7.001, "b": 7.41, "c": 7.285, "beta": 118.68}, "sites": [["Mg", "2a", 0.21, 0.0005, 0.3425], ["C", "2a", 0.0596, 0.6748, 0.058], ["C", "2a", 0.1274, 0.2858, 0.6001], ["C", "2a", 0.1581, 0.1817, 0.9588], ["C", "2a", 0.2343, 0.2272, 0.8213], ["C", "2a", 0.5046, 0.1403, 0.1237], ["O", "2a", 0.0423, 0.8784, 0.4714], ["O", "2a", 0.0755, 0.5901, 0.9172], ["O", "2a", 0.2218, 0.2389, 0.4959], ["O", "2a", 0.2211, 0.7524, 0.2102], ["O", "2a", 0.4805, 0.4618, 0.4262], ["N", "2a", 0.3282, 0.1251, 0.1444], ["N", "2a", 0.454, 0.1976, 0.9305], ["H", "2a", 0.3299, 0.6165, 0.7572], ["H", "2a", 0.3782, 0.3796, 0.4396], ["H", "2a", 0.3976, 0.5701, 0.3582], ["H", "2a", 0.4363, 0.7191, 0.1228]], "relaxed_in": "r²SCAN+rVV10", "before_relaxation": {"source": "a measured one from the Crystallography Open Database", "space_group": "P2_1", "cell": {"a": 7.035, "b": 7.48, "c": 7.359, "beta": 117.96}, "sites": [["Mg", "2a", 0.2053, 0, 0.3369], ["C", "2a", 0.0624, 0.6753, 0.0582], ["C", "2a", 0.1246, 0.281, 0.6008], ["C", "2a", 0.1555, 0.1821, 0.9571], ["C", "2a", 0.2309, 0.2248, 0.8205], ["C", "2a", 0.4982, 0.1443, 0.119], ["O", "2a", 0.0416, 0.8737, 0.4665], ["O", "2a", 0.078, 0.59, 0.9195], ["O", "2a", 0.2166, 0.232, 0.4967], ["O", "2a", 0.2199, 0.7533, 0.2049], ["O", "2a", 0.4858, 0.4617, 0.4403], ["N", "2a", 0.3232, 0.1285, 0.1418], ["N", "2a", 0.4495, 0.1977, 0.9282], ["H", "2a", 0.3629, 0.6214, 0.778], ["H", "2a", 0.398, 0.4027, 0.428], ["H", "2a", 0.411, 0.5438, 0.367], ["H", "2a", 0.458, 0.7177, 0.115]]}}, "notes_on_the_results": {"notes": ["DFT reaches this structure both by itself and after a learned potential has taken the relaxation's first steps. No distortion of lower symmetry was looked for, except any that an order of spins or orbitals brings, so the crystal may be unstable against one.", "The strongest bonds, judged by their lengths, form layers, and the shortest contact between those is O–H at 1.70 Å. Between atoms other than H it is O–O at 2.67 Å.", "The relaxed crystal is itself among the listed phases, and the Materials Project or the COD lists a sample in its space group.", "No moments survive from a start with parallel spins.", "The band gap is indirect, from a point near k = (0.19, 0, −0.37) to a point near k = (0.5, 0.33, 0). The least direct gap lies at a point near k = (0.4, 0.03, −0.59). Here k is in the reciprocal axes of the conventional cell."]}, "run_times": {"relaxation_and_ground_state": ["The learned potential PET-MAD, first guess at the structure, which DFT may not use (34 atoms): 14 s on 4 vCPUs (Intel Xeon).", "r²SCAN+rVV10 single point, 2 runs (34 atoms, 36 k-points, spin-polarised): 12 to 13 s each on 16 vCPUs (AMD EPYC).", "r²SCAN+rVV10 relaxation, 4 runs (34 atoms): from 12 s (20 k-points, 7 steps) to 24 s (36 k-points, 10 steps) on 16 vCPUs (AMD EPYC), summing to 79 s.", "r²SCAN+rVV10 single point with band energies, 3 runs (34 atoms, 32 k-points): from 12 s (bands at 10 k-points) to 23 s (bands at 86 k-points) on 16 vCPUs (AMD EPYC), summing to 49 s.", "Together these used 42 vCPU-minutes."]}}